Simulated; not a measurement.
{"formula": "Fe3Co4Ge2", "space_group": "P-3m1", "property": "surface energy and work function", "of": {"face": "(0 0 0 1)", "terminations": ["half a plane of Ge, with Co at 0.86 Å and Fe at 1.66 Å beneath it as cut", "half a plane of Ge, with Co at 0.82 Å and Fe at 1.61 Å beneath it as cut"]}, "method": {"name": "r²SCAN on a slab", "program": "dft", "known_error": "In our r²SCAN tests on four faces of Fe and Ni, work functions were 0.25 to 1.0 eV too low, and Fe's mean surface energy matched measurement; other magnets' are untested."}, "notes": ["The slab was started in the crystal's magnetic order, and no other was tried at the face.", "The surface stress is rough: in our test on one face of a metal, it went from 0.8 to 1.9 N/m with the mesh and the thickness.", "The moments are sizes, for each element's outermost atoms, however deep those lie. Each is within a sphere whose radius is about 0.4 of its atom's shortest bond, so a change in that bond at the face changes the value by that alone.", "The cut leaves half of one plane on each side, and a face that ends in a whole plane can have very different values.", "The cut breaks 25.0 Co–Ge (2.46 to 2.47 Å), 25.0 Fe–Ge (2.54 to 2.85 Å), 21.5 Co–Co (2.86 Å) and 14.3 Fe–Co (2.46 to 2.48 Å) bonds per nm², for the two new faces together.", "The slab's two sides differ, so its energy and stress are their means, and any pair of numbers is in the order of the terminations.", "The slab is bare and stoichiometric. A learned potential (PET-OMat) chose its cut and starting positions, from which r²SCAN relaxed it, with its middle held. A reconstruction may have been missed, and no other thickness was tried.", "The remaining notes are on the crystal's structure and ground state.", "r²SCAN puts the magnetic metals Cr, Fe and Co too low in energy beside many of their compounds, so one that has been made can seem unstable, most of all where that element is among its competing phases.", "r²SCAN can give a metal moments that are too large, or that the real one lacks, and can choose the wrong order."], "values": {"mean_surface_energy_J_per_m2": 2.27, "work_function_eV": [4.73, 4.72], "mean_tensile_surface_stress_averaged_over_directions_N_per_m": 2.0, "outer_atoms_move_out_from_slab_middle_A": [{"Ge": -0.12}, {"Ge": -0.09}], "moment_within_spheres_of_topmost_atoms_μB": [{"Co": 1.71, "Fe": 3.01}, {"Co": 1.97, "Fe": 2.83}], "their_moment_within_spheres_in_the_crystal_μB": [{"Co": 1.49, "Fe": 3.06}, {"Co": 1.67, "Fe": 2.87}]}, "structure": {"cell": {"a": 4.019, "c": 7.465}, "sites": [["Fe", "1a", 0, 0, 0], ["Fe", "2d", "1/3", "2/3", 0.4375], ["Co", "2c", 0, 0, 0.3322], ["Co", "2d", "1/3", "2/3", 0.1077], ["Ge", "2d", "1/3", "2/3", 0.7775]], "relaxed_in": "r²SCAN", "starting_structure": "a calculated one from the Alexandria database", "slab": {"atoms": 36, "thickness_A": 14.9, "surface_cell": {"a": 4.02, "b": 6.96, "gamma": 90.0}}}, "ground_state": {"method": "r²SCAN", "program": "dft", "energy_above_hull_meV_per_atom": 33, "magnetic_order": "ferromagnetic"}, "notes_on_the_results": {"notes": ["Another cut of this face gives 2.19 J/m², as the mean of its two sides."]}, "run_times": {"this_property": ["The learned potential PET-OMat, first guess at the structure, which DFT may not use (9 atoms): 7 s on 4 vCPUs (AMD EPYC).", "The learned potential PET-OMat, screening and relaxations of candidate slabs, 3 runs (at most 96 atoms): from 38 s (1 face) to 1.8 min (15 faces) on 16 vCPUs (Intel Xeon), summing to 3.2 min.", "r²SCAN relaxation in a fixed cell, 4 runs (spin-polarised, cell with vacuum): from 36 s (18 atoms, 81 k-points, 4 steps) to 5.0 min (36 atoms, 54 k-points, 5 steps) on 16 vCPUs, summing to 10 min.", "r²SCAN single point, 6 runs (spin-polarised): from 28 s (9 atoms, 1,764 k-points) to 9.0 min (36 atoms, 112 k-points, cell with vacuum) on 16 vCPUs, summing to 20 min.", "r²SCAN single point (27 atoms, 112 k-points, spin-polarised, cell with vacuum): 6 s on one H100 GPU.", "r²SCAN single point (9 atoms, 2,128 k-points, spin-polarised): 4.1 min on 4 vCPUs (AMD EPYC).", "Together these used 9.1 vCPU-hours and 6 s of an H100.", "These runs were for 4 cuts of its faces together."]}}